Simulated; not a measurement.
{"formula": "ZnV3O8", "space_group": "Cm", "property": "a calculation that gave no result", "of": {"calculation": "magnetocrystalline anisotropy", "settings": {"functional": "r2SCAN", "self-consistent": false}}, "method": {"name": "magnetocrystalline anisotropy, for the crystal as relaxed in r²SCAN+U (U = 1 eV on V)", "program": "dft"}, "notes": ["The remaining notes are on the crystal's structure and ground state.", "r²SCAN+U can choose the wrong magnetic order, or give one to a crystal that really has none.", "A U can give moments to a compound with one d electron that really has none, as it does the metal SrVO₃, and VO₂, whose ions really pair."], "caution": "The crystal's structure or ground state is in some doubt; see the notes after the results.", "structure": {"cell": {"a": 12.074, "b": 3.658, "c": 6.478, "beta": 106.25}, "sites": [["Zn", "2a", 0, 0, 0], ["V", "2a", 0.101, 0, 0.5708], ["V", "2a", 0.2969, 0, 0.0177], ["V", "2a", 0.4005, 0, 0.5886], ["O", "2a", 0.0706, 0, 0.312], ["O", "2a", 0.1527, 0, 0.9408], ["O", "2a", 0.2511, 0, 0.6509], ["O", "2a", 0.339, 0, 0.3082], ["O", "2a", 0.4421, 0, 0.922], ["O", "2a", 0.566, 0, 0.6085], ["O", "2a", 0.8179, 0, 0.0102], ["O", "2a", 0.9429, 0, 0.6265]], "relaxed_in": "r²SCAN+U (U = 1 eV on V)", "starting_structure": "a calculated one from the Alexandria database"}, "ground_state": {"method": "r²SCAN+U", "program": "dft", "energy_above_hull_meV_per_atom": 62, "magnetic_order": "ferromagnetic", "kind_of_order_is_decided_in_this_method": false}, "notes_on_the_results": {"notes": ["The anisotropy is not settled, since second variation couldn't be solved, and self-consistent runs alone aren't made for an order of so low a symmetry. The finest k-mesh has 135 points, with a smearing of 0.05 eV.", "The remaining notes are on the crystal's structure and ground state.", "The crystal lies 62 meV per atom above another structure of this formula, a measured one (COD 1525827) in space group Iba2.", "The magnetic order is undecided, since the lowest states are too close to rank with confidence."]}, "run_times": {"this_calculation": ["r²SCAN single point with force-theorem magnetic anisotropy, stopped by an error (12 atoms, 135 k-points, spin-polarised): 37 s on 16 vCPUs (AMD EPYC).", "r²SCAN single point (12 atoms, 135 k-points, spin-polarised): 33 s on 4 vCPUs (AMD EPYC).", "pymatgen, Ewald sums of magnetic dipoles: 1 s on 4 vCPUs (AMD EPYC).", "Together these used 12 vCPU-minutes."]}}